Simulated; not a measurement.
{"material": "amorphous SiO₂/largely crystalline HfO₂ with an oxide layer of 50% Lu and 50% Yb", "family": "dipole layers between amorphous silica and largely crystalline hafnia", "design": {"dopant": "Lu", "codopant": "Yb", "share": 50}, "added_cations_1e14_per_cm2": {"Lu": 3.63, "Yb": 3.63}, "method": "Learned potentials made this structure. NEP89 quenched the two films, and PET-MAD relaxed them, and then, with every mass set to 25 u, melted the middle of the stack at 5000 K, held it at 3200 K for 4.5 ps, cooled it to 1400 K in 9 ps and then to 100 K, and relaxed it. r²SCAN in VASP at 420 eV (PAW, Γ point, dipole correction) then relaxed it for up to 12 steps, towards 0.12 eV/Å. Atoms tagged 0 stayed where the potentials put them, and those tagged 2 moved as one body. A threshold shift is the vacuum step of a blank, which is the same stack with a layer of HfO₂, less this stack's. The learned potential is poor for open 4f shells, so it melted Lu in place of Yb, and only the DFT relaxation tells the two apart. There Yb is trivalent, with its 4f electrons held in the core, so their levels are left out of the gap. Our DFT code has no PAW file of Eu, Gd or Yb with 4f in the core, so VASP calculated these cells. The undoped ones are our DFT code's.", "check_against_measurements": "This method missed its check: for six elements, differences between mean shifts were 0.32 V off, where 0.25 was allowed and predicting no change gives 0.44. That supports a large change's direction, and not its size. The other quantities are unchecked. No measured shift was compared for Lu. No measured shift was compared for Yb.", "limits": "There is no silicon channel, gate metal or fixed charge, and the layer was put at the interface by hand. The potentials have no explicit long-range electrostatics. PET-MAD's energies favour large dipoles more than r²SCAN's do, so it probably exaggerates differences between layers. The slab's free faces can set its gap. The melt's height is fixed by an assumed volume for each oxide, which the added thickness mostly repeats.", "note": "This is one small glass. Its step scatters from glass to glass by 0.6 to 1.2 V, depending on the layer, so only the mean of many is a prediction. A state's shares are of its weight inside VASP's PAW spheres, and another division would give other shares.", "zero_of_the_shifts": "The blank only adds HfO₂ to HfO₂, which should shift nothing, yet its vacuum step lies 0.26 ± 0.05 V from that of the stack with no layer, for an unknown cause. So the zero of these shifts is unsure by about that much, and those from the blank were mostly more negative than the measured ones.", "threshold_shift_of_all_cells_V": {"mean": -0.288, "standard_error": 0.083, "cells": 128, "mean_from_the_stack_with_no_layer": -0.023}, "r2SCAN": {"vacuum_step_hafnia_less_silica_eV": -1.815, "slab_gap_eV": 3.474, "highest_filled_state_shares": {"O": 0.98, "Si": 0.01, "Hf": 0.0, "Lu": 0.01, "Yb": 0.0}, "lowest_empty_state_shares": {"O": 0.15, "Si": 0.0, "Hf": 0.85, "Lu": 0.0, "Yb": 0.0}, "threshold_shift_V": 0.14, "largest_force_left_eV_per_angstrom": 0.383, "dopants": {"Lu": {"effective_coordination_number": 5.5, "oxygen_bond_angstrom": 2.23, "share_of_its_oxygens_on_Si": 0.65, "share_of_its_oxygens_on_Hf": 0.35}, "Yb": {"effective_coordination_number": 4.41, "oxygen_bond_angstrom": 2.159, "share_of_its_oxygens_on_Si": 0.5, "share_of_its_oxygens_on_Hf": 0.36}}, "Si_O_Si_bridges": 39, "oxygens_on_one_Si": 18, "O_O_bonds": 0}, "structure_from_the_learned_potentials": {"cell_angstrom": [10.5, 10.5, 29.0], "elements": "O O O Si O O O Si Si Si O O O O Si O O O O O O O O O O Si Si O O O Si Si O Si O O Si O O O Si Si Si O Si O O Si O O O O O O O O Si O Si O O Si Si O Si O Si Si O Si O O O Hf O O Hf O O Hf O O O Hf O O Hf Hf Hf O O Hf Hf O O O Hf Hf O O O O O O O Hf O Hf Hf Hf O O O O O O O Hf O O Hf O O Hf O Hf O O O Hf Hf O Hf O O O O O O O O Hf Hf O O Lu Yb O O O Yb O Lu O Yb O Yb O Lu O O O O Lu", "tags": "10011101101011011000001010011010111000100000101001110010001011000011011122122111111212222111221121222212211112121222111122112111111121211222212111111111111111111111", "positions_angstrom": [[7.776, 6.56, 18.228], [8.244, 7.063, 5.128], [1.873, 1.411, 6.947], [3.292, 4.72, 15.986], [3.499, 7.458, 14.613], [2.396, 6.531, 10.205], [1.326, 9.439, 7.216], [7.951, 5.859, 10.969], [9.623, 2.577, 9.555], [7.905, 9.722, 8.423], [8.078, 2.32, 10.115], [9.821, 8.393, 6.406], [9.565, 4.214, 9.292], [2.317, 3.551, 15.481], [4.308, 3.884, 6.336], [0.163, 2.407, 14.772], [5.486, 3.254, 10.215], [9.495, 9.501, 8.753], [7.973, 9.884, 5.212], [5.726, 4.216, 5.613], [7.394, 2.097, 5.48], [3.8, 10.243, 7.441], [0.295, 2.072, 10.521], [7.485, 3.846, 7.529], [7.46, 5.776, 9.388], [7.238, 3.66, 5.916], [0.405, 1.994, 6.696], [10.488, 8.961, 12.02], [9.503, 5.932, 11.222], [1.698, 5.361, 7.683], [6.353, 8.398, 13.809], [2.68, 9.256, 8.064], [2.809, 3.961, 10.2], [3.384, 7.368, 11.27], [9.542, 1.348, 12.608], [7.784, 0.582, 7.542], [1.443, 4.853, 6.152], [3.001, 4.612, 5.642], [4.346, 4.944, 14.659], [8.394, 4.509, 5.138], [8.338, 4.94, 8.387], [3.43, 1.327, 7.336], [1.965, 6.646, 8.622], [0.536, 7.417, 8.679], [6.268, 8.508, 10.899], [4.382, 4.26, 7.94], [0.178, 8.029, 17.048], [0.031, 8.687, 7.808], [7.431, 8.528, 7.384], [2.262, 9.71, 9.577], [4.703, 8.085, 10.612], [6.26, 9.305, 12.354], [0.649, 3.451, 6.059], [0.347, 5.81, 5.349], [6.974, 9.482, 9.769], [4.195, 2.248, 6.249], [9.213, 5.822, 5.664], [9.158, 5.789, 7.291], [6.862, 3.005, 11.046], [9.852, 1.128, 5.816], [2.46, 8.151, 17.996], [0.919, 7.902, 12.807], [8.248, 0.815, 5.988], [3.086, 7.684, 8.003], [8.273, 8.459, 5.969], [10.147, 2.132, 8.091], [4.366, 6.374, 13.833], [4.06, 3.415, 9.368], [3.798, 1.894, 8.808], [0.318, 2.139, 13.147], [1.017, 6.27, 12.857], [7.149, 7.234, 11.315], [9.304, 1.09, 21.597], [5.38, 9.927, 22.297], [7.111, 1.15, 14.962], [4.106, 2.784, 23.495], [5.579, 6.247, 21.985], [8.541, 9.803, 19.743], [9.73, 7.951, 21.122], [0.593, 3.041, 18.252], [2.161, 3.982, 18.986], [4.053, 0.759, 17.749], [5.276, 8.546, 18.031], [3.0, 7.81, 23.241], [2.422, 9.928, 16.073], [1.212, 4.46, 21.802], [5.473, 2.714, 21.955], [7.934, 1.047, 23.133], [0.542, 6.456, 21.785], [3.309, 9.923, 19.728], [9.435, 10.388, 15.051], [8.461, 1.222, 19.429], [2.76, 4.463, 23.104], [3.56, 9.764, 23.69], [9.027, 3.981, 21.316], [7.334, 6.926, 20.893], [0.141, 2.658, 22.062], [4.969, 0.658, 19.479], [6.179, 8.195, 22.786], [7.028, 6.035, 23.482], [3.966, 4.367, 21.459], [6.494, 4.433, 21.578], [4.489, 1.663, 15.112], [8.894, 9.568, 23.095], [1.305, 8.405, 22.332], [2.079, 7.955, 15.897], [10.475, 2.343, 19.966], [9.231, 8.499, 15.615], [4.033, 4.347, 19.304], [8.155, 7.669, 22.656], [0.698, 8.215, 14.436], [9.302, 2.717, 23.614], [6.643, 2.093, 12.387], [1.629, 2.793, 23.667], [1.73, 6.218, 23.546], [1.284, 0.801, 22.126], [7.482, 3.734, 15.584], [7.148, 8.512, 18.735], [6.708, 0.76, 18.426], [5.524, 9.224, 14.856], [10.391, 9.897, 21.533], [4.033, 7.837, 21.583], [0.694, 9.683, 19.537], [2.22, 10.338, 18.08], [6.317, 0.104, 23.872], [8.319, 5.046, 16.774], [5.767, 9.366, 20.318], [9.435, 1.463, 17.811], [7.951, 8.497, 14.002], [3.924, 7.969, 19.507], [8.25, 5.308, 19.887], [2.101, 5.868, 16.082], [8.066, 4.361, 22.98], [2.416, 8.383, 12.118], [6.597, 0.986, 21.568], [1.964, 6.979, 20.166], [9.243, 6.249, 15.463], [6.827, 2.8, 23.463], [9.458, 6.093, 22.992], [3.983, 0.988, 21.619], [4.185, 6.075, 23.504], [0.527, 7.726, 19.021], [2.859, 1.183, 23.265], [8.021, 3.898, 18.567], [5.912, 6.845, 13.75], [2.379, 1.431, 15.163], [1.123, 0.05, 11.123], [10.08, 4.065, 16.773], [1.661, 1.192, 13.004], [0.534, 3.717, 12.792], [8.941, 1.843, 15.855], [10.112, 5.931, 19.661], [0.89, 4.846, 11.079], [5.095, 2.68, 19.818], [5.973, 2.866, 14.295], [3.887, 6.198, 12.292], [5.642, 0.149, 16.294], [7.309, 4.49, 11.641], [0.499, 4.828, 14.751], [7.83, 9.025, 16.955], [1.529, 1.574, 17.354], [4.232, 4.591, 17.277], [4.889, 6.148, 19.781], [8.039, 0.16, 13.277]]}, "structure_after_r2SCAN": {"cell_angstrom": [10.5, 10.5, 29.0], "elements": "O O O Si O O O Si Si Si O O O O Si O O O O O O O O O O Si Si O O O Si Si O Si O O Si O O O Si Si Si O Si O O Si O O O O O O O O Si O Si O O Si Si O Si O Si Si O Si O O O Hf O O Hf O O Hf O O O Hf O O Hf Hf Hf O O Hf Hf O O O Hf Hf O O O O O O O Hf O Hf Hf Hf O O O O O O O Hf O O Hf O O Hf O Hf O O O Hf Hf O Hf O O O O O O O O Hf Hf O O Lu Yb O O O Yb O Lu O Yb O Yb O Lu O O O O Lu", "tags": "10011101101011011000001010011010111000100000101001110010001011000011011122122111111212222111221121222212211112121222111122112111111121211222212111111111111111111111", "positions_angstrom": [[8.099, 6.937, 18.092], [8.244, 7.063, 5.128], [1.873, 1.411, 6.947], [3.528, 5.124, 15.99], [3.698, 7.808, 14.474], [2.413, 6.627, 10.217], [1.326, 9.439, 7.216], [7.87, 5.904, 10.963], [9.584, 2.586, 9.54], [7.905, 9.722, 8.423], [8.013, 2.392, 10.058], [9.821, 8.393, 6.406], [9.573, 4.229, 9.3], [2.539, 3.887, 15.741], [4.308, 3.884, 6.336], [0.512, 2.781, 14.845], [5.413, 3.309, 10.224], [9.495, 9.501, 8.753], [7.973, 9.884, 5.212], [5.726, 4.216, 5.613], [7.394, 2.097, 5.48], [3.8, 10.243, 7.441], [0.127, 1.963, 10.588], [7.485, 3.846, 7.529], [7.428, 5.758, 9.378], [7.238, 3.66, 5.916], [0.405, 1.994, 6.696], [10.547, 9.27, 11.999], [9.422, 5.986, 11.227], [1.698, 5.361, 7.683], [6.554, 8.625, 13.764], [2.68, 9.256, 8.064], [2.727, 4.01, 10.13], [3.414, 7.551, 11.205], [9.384, 2.091, 13.013], [7.784, 0.582, 7.542], [1.443, 4.853, 6.152], [3.001, 4.612, 5.642], [4.45, 5.228, 14.575], [8.394, 4.509, 5.138], [8.338, 4.94, 8.387], [3.43, 1.327, 7.336], [1.965, 6.646, 8.622], [0.536, 7.417, 8.679], [6.272, 8.62, 10.87], [4.382, 4.26, 7.94], [0.466, 8.474, 16.936], [0.031, 8.687, 7.808], [7.431, 8.528, 7.384], [2.299, 9.726, 9.563], [4.703, 8.281, 10.526], [6.35, 9.44, 12.294], [0.649, 3.451, 6.059], [0.347, 5.81, 5.349], [6.989, 9.568, 9.753], [4.195, 2.248, 6.249], [9.213, 5.822, 5.664], [9.158, 5.789, 7.291], [6.812, 3.056, 10.998], [9.852, 1.128, 5.816], [2.771, 8.549, 17.859], [0.991, 8.198, 12.759], [8.248, 0.815, 5.988], [3.086, 7.684, 8.003], [8.273, 8.459, 5.969], [10.147, 2.132, 8.091], [4.528, 6.652, 13.76], [4.007, 3.44, 9.353], [3.798, 1.894, 8.808], [0.43, 2.486, 13.215], [1.01, 6.573, 12.786], [7.078, 7.288, 11.25], [9.707, 1.548, 21.425], [5.784, 10.385, 22.125], [7.279, 1.441, 14.891], [4.51, 3.242, 23.323], [5.983, 6.706, 21.813], [8.911, 10.22, 19.524], [10.135, 8.423, 20.967], [0.971, 3.41, 18.034], [2.569, 4.294, 18.815], [4.363, 1.224, 17.658], [5.596, 9.007, 17.915], [3.403, 8.268, 23.069], [2.817, 10.306, 15.946], [1.615, 4.918, 21.63], [5.877, 3.172, 21.783], [8.337, 1.506, 22.961], [0.946, 6.915, 21.613], [3.713, 10.309, 19.61], [9.624, 10.678, 14.895], [8.818, 1.649, 19.241], [3.163, 4.921, 22.932], [3.964, 10.223, 23.518], [9.433, 4.444, 21.162], [7.733, 7.392, 20.718], [0.545, 3.117, 21.89], [5.347, 1.099, 19.334], [6.582, 8.654, 22.614], [7.432, 6.493, 23.31], [4.369, 4.826, 21.287], [6.898, 4.891, 21.406], [4.681, 2.042, 15.022], [9.297, 10.027, 22.923], [1.709, 8.863, 22.16], [2.338, 8.367, 15.783], [10.862, 2.81, 19.782], [9.463, 8.819, 15.513], [4.398, 4.77, 19.185], [8.558, 8.127, 22.484], [0.917, 8.566, 14.369], [9.706, 3.176, 23.442], [6.654, 2.119, 12.318], [2.032, 3.251, 23.495], [2.134, 6.677, 23.374], [1.687, 1.26, 21.954], [7.778, 4.028, 15.461], [7.477, 8.9, 18.635], [7.054, 1.214, 18.269], [5.775, 9.506, 14.804], [10.794, 10.356, 21.361], [4.437, 8.296, 21.411], [1.081, 10.118, 19.413], [2.604, 10.706, 17.97], [6.721, 0.563, 23.7], [8.559, 5.385, 16.658], [6.194, 9.842, 20.178], [9.75, 1.941, 17.622], [8.152, 8.755, 13.923], [4.244, 8.362, 19.356], [8.601, 5.735, 19.74], [2.333, 6.28, 15.988], [8.469, 4.819, 22.808], [2.473, 8.606, 12.037], [7.0, 1.444, 21.396], [2.322, 7.416, 20.016], [9.514, 6.594, 15.37], [7.231, 3.258, 23.291], [9.862, 6.552, 22.82], [4.387, 1.446, 21.447], [4.588, 6.534, 23.332], [0.842, 8.167, 18.887], [3.262, 1.642, 23.093], [8.311, 4.3, 18.467], [6.092, 7.07, 13.74], [2.606, 1.809, 15.117], [1.294, 0.226, 11.087], [10.376, 4.546, 16.718], [1.657, 1.429, 12.974], [0.784, 4.02, 12.8], [9.16, 2.147, 15.657], [10.458, 6.4, 19.541], [0.835, 5.129, 11.099], [5.477, 3.128, 19.668], [6.207, 3.153, 14.171], [4.0, 6.437, 12.241], [5.827, 0.478, 16.185], [7.217, 4.542, 11.659], [0.736, 5.19, 14.774], [8.114, 9.381, 16.853], [1.81, 1.842, 17.242], [4.586, 5.181, 17.197], [5.28, 6.595, 19.642], [8.136, 0.453, 13.216]]}, "run_times": ["melt and quench of 2 cells with the learned potential PET-MAD, 64 runs (164 atoms): 2,031 to 5,452 s each on 4 vCPUs (AMD EPYC, Intel Xeon).", "r²SCAN relaxation in VASP, 128 runs (164 atoms): 2,058 to 8,592 s each on 16 vCPUs (AMD EPYC, Intel Xeon).", "HSE06 single point in VASP, 4 runs (164 atoms): 1,301 to 2,022 s each on 16 vCPUs (AMD EPYC, Intel Xeon)."]}